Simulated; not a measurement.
{"formula": "Sc2Rh4Pt2B", "space_group": "I4/mmm", "property": "orbital make-up of the electronic states", "method": {"name": "r²SCAN, with Löwdin's projections of the states", "program": "our DFT code", "known_error": "In our tests on 61 crystals, our DFT code and VASP agreed within 0.05 eV on a centre and 1 point on a share nine times in ten, but another choice of orbitals often changes a share by 10 to 60% of itself, and typically moves a centre by 0.1 eV, or by 0.3 for an early metal's d and 0.7 for a metal's p."}, "notes": ["Our DFT code projects the states on free atoms' orbitals, made orthogonal by Löwdin's method, and our own script averages over energy, so counts and shares are approximate.", "A shell's centre is the mean energy of the middle 80% of its filled states, over all its element's atoms, and its marks are the means around their 10% and 90% points. Its count includes its share of the bonds, so a formally empty shell has one too.", "Energies are from the Fermi level, and states are counted down to −12 eV, or −17 for Sc 3d and B 2p. A shell may have gaps between its marks, so its centre is a mean and needn't be a level. Weight in a distant band can pull a mark far out, and the centre too.", "Densities of states are of both spins, and are converged to about 5%, except beside narrow peaks and in dips. Those at the Fermi level are averaged over about 0.1 eV, so beside a steep edge they take in its tail.", "The rest of the states lies in shells that aren't named, such as most elements' outer s, or in no orbital, as between the atoms. Most metals' empty p shells aren't projected on, so their neighbours' counts and shares take in part of that weight.", "The d shell of Sc is wide enough to take in part of the neighbours' states, so its weight in the filled states and at the Fermi level can be too high.", "These states are calculated without spin–orbit coupling, which would split Pt 5d."], "structure": {"cell": {"a": 5.69, "c": 7.975}, "sites": [["Sc", "4d", 0, 0.5, 0.25], ["Rh", "8h", 0.2566, 0.2566, 0], ["Pt", "4e", 0, 0, 0.2601], ["B", "2a", 0, 0, 0]], "relaxed_in": "r²SCAN", "starting_structure": "a calculated one from the Alexandria database"}, "values": {"filled_shells": {"Sc 3d": {"electrons_per_atom": 1.8, "centre_eV": -2.58, "lower_mark_eV": -5.1, "upper_mark_eV": -0.6}, "Rh 4d": {"electrons_per_atom": 8.3, "centre_eV": -2.59, "lower_mark_eV": -5.1, "upper_mark_eV": -0.9}, "Pt 5d": {"electrons_per_atom": 8.8, "centre_eV": -3.87, "lower_mark_eV": -5.7, "upper_mark_eV": -1.5}, "B 2p": {"electrons_per_atom": 2.5, "centre_eV": -5.11, "lower_mark_eV": -7.0, "upper_mark_eV": -1.4}}, "states_at_the_fermi_level_per_eV_per_atom": 0.72, "mean_states_per_eV_per_atom_in_ranges_from_the_fermi_level": {"−1.5 to 0 eV": 0.93, "−0.3 to 0 eV": 0.61, "0 to 0.3 eV": 0.74, "0 to 1.5 eV": 0.25}, "shares_at_the_fermi_level_percent": {"Rh 4d": 65, "Pt 5d": 20, "Sc 3d": 5, "B 2p": 2, "the rest": 8}, "states_at_the_fermi_level_per_eV_per_atom_of_its_element": {"Sc 3d": 0.17, "Rh 4d": 1.05, "Pt 5d": 0.63, "B 2p": 0.1}}, "ground_state": {"method": "r²SCAN", "program": "our DFT code", "energy_above_hull_meV_per_atom": 0, "magnetic_order": "none"}, "notes_on_the_results": {"notes": ["Within 1.5 eV of the Fermi level the density of states, per eV and atom and averaged over about 0.1 eV, is highest (1.68) at −1.35 eV. Within 1.5 eV of the Fermi level it is lowest (0.019) at +1.05 eV."]}, "run_times": {"this_property": ["Our DFT code, r²SCAN single point with density of states (9 atoms, 9×9×9 k-mesh, 16×16×16 k-mesh for the density of states): 21 s on 16 vCPUs (AMD EPYC)."]}}